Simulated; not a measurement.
{"formula": "NaEuRhH6", "space_group": "F-43m", "property": "relaxed structure and formation energy", "method": {"name": "r²SCAN", "program": "dft", "known_error": "On compounds other than oxides and halides in our tests, it missed measured formation enthalpies by 0.06 eV per atom and volumes by 1.6% on average. Its competing phases and elements may have used any of our builds. Put on one zero, their energies agreed within 0.13 meV per atom in nine of ten, but about one magnetic run in fifty ended in another state."}, "notes": ["A learned potential took the relaxation's first steps, and DFT finished it. No distortion of lower symmetry was looked for, except any that an order of spins or orbitals brings, so the crystal may be unstable against one.", "The hull is built from a list of measured and predicted phases of these elements, in the same method. Most of those were relaxed by a learned potential and then loosely by DFT, which in a few left the potential's cell as it was.", "In our tests the cohesive energies of 22 transition metals missed by 0.4 eV per atom on average, and a compound carries its elements' errors in proportion.", "The formation energy leaves out zero-point energy, which matters with so much hydrogen.", "The formation energy is relative to bcc Na, distorted bcc Eu (antiferromagnetic in r²SCAN), fcc Rh and H₂ molecules.", "Our list of phases has no other structure of this formula, so none was compared.", "r²SCAN can make the volume of a compound of divalent Eu 5% too small.", "r²SCAN can choose the wrong magnetic order in a metal."], "caution": "Some of these results are doubtful; see the notes after them.", "values": {"formation_energy_eV_per_atom": -0.572, "energy_above_hull_meV_per_atom": 0, "cohesive_energy_eV_per_atom": 3.1, "band_gap_eV": 0.0, "states_at_fermi_level_per_eV_per_atom": 0.15, "unenhanced_sommerfeld_coefficient_mJ_per_K2_per_mol_of_atoms": 0.35, "density_g_per_cm3": 4.78, "volume_Å3_per_atom": 10.95, "magnetic_order": "ferromagnetic", "kind_of_order_is_decided_in_this_method": true, "net_moment_μB_per_formula_unit": 7.0, "dimensions_of_bonding": 3, "is_polar": false, "nearest_neighbours_Å": {"Rh–H": 1.66, "Eu–H": 2.6, "Na–H": 2.6}, "neighbours": {"Na": "12 H at 2.60 Å [NaH₁₂ cuboctahedron]", "Eu": "12 H at 2.60 Å and 4 Rh at 3.17 Å [EuH₁₂ cuboctahedron]", "Rh": "6 H at 1.66 Å, 4 Na at 3.17 Å and 4 Eu at 3.17 Å [RhH₆ octahedron]", "H": "1 Rh at 1.66 Å, 2 Na at 2.60 Å and 2 Eu at 2.60 Å"}, "shortest_distances_of_other_pairs_Å": {"Na–Eu": 3.67}, "lowest_mixture_of_other_formulas": [{"formula": "Eu3Rh2H12", "space_group": "P-3m1", "share_of_atoms": 0.63, "formation_energy_eV_per_atom": -0.589, "structure_is_by_analogy": true}, {"formula": "Na3RhH6", "space_group": "Pnma", "share_of_atoms": 0.37, "formation_energy_eV_per_atom": -0.415, "structure_is_from": "the Materials Project"}], "energy_above_that_mixture_meV_per_atom": -48}, "structure": {"cell": {"a": 7.332}, "sites": [["Na", "4a", 0, 0, 0], ["Eu", "4b", 0.5, 0.5, 0.5], ["Rh", "4c", 0.25, 0.25, 0.25], ["H", "24g", 0.0233, 0.25, 0.25]], "relaxed_in": "r²SCAN", "before_relaxation": {"source": "a calculated one, made by putting other elements into a structure from the Materials Project or the Crystallography Open Database and relaxing it with the learned potential PET-OMat", "space_group": "F-43m", "cell": {"a": 7.354}, "sites": [["Na", "4a", 0, 0, 0], ["Eu", "4b", 0.5, 0.5, 0.5], ["Rh", "4c", 0.25, 0.25, 0.25], ["H", "24g", 0.0222, 0.25, 0.25]]}}, "notes_on_the_results": {"notes": ["The states at the Fermi level are averaged over about 0.1 eV. Its bands overlap so little that this average may be what gives it most of them, so they and the Sommerfeld coefficient are only rough.", "Through its 12 H, Na shares faces with 6 Eu and 4 Rh, and corners with 12 Na. Through its 12 H, Eu shares faces with 6 Na and 4 Rh, and corners with 12 Eu. Through its 6 H, Rh shares faces with 4 Na and 4 Eu.", "The relaxed crystal is itself among the listed phases, one built by analogy with a form of NaCaIrH₆.", "Any gap is under 0.05 eV, as the valence and conduction bands touch or nearly do. They are at most 0.02 eV apart. r²SCAN puts europium's filled 4f states too high, which often closes a gap, and then makes its magnetic order unreliable. In that functional the crystal's electrons nearly fill whole bands, so the real one may well be a semiconductor."]}, "run_times": {"relaxation_and_ground_state": ["r²SCAN single point, 5 runs (spin-polarised): from 9 s (9 atoms, 5×5×5 k-mesh) to 32 s (18 atoms, 216 k-points, light settings) on 4 vCPUs (Intel Xeon), summing to 88 s.", "r²SCAN single point, 3 runs (spin-polarised): from 12 s (18 atoms, 256 k-points, light settings) to 26 s (36 atoms, 128 k-points, light settings) on 16 vCPUs (Intel Xeon), summing to 58 s.", "r²SCAN relaxation, 2 runs (9 atoms, spin-polarised): 16 s (6×6×6 k-mesh, 5 steps) and 16 s (7×7×7 k-mesh, 2 steps) on 4 vCPUs (Intel Xeon).", "r²SCAN single point with band energies, 2 runs (9 atoms, 1,024 k-points, spin-polarised): 11 s (bands at 96 k-points) and 15 s (bands at 256 k-points) on 16 vCPUs (Intel Xeon).", "r²SCAN single point with band energies, 2 runs (9 atoms, 1,024 k-points, bands at 3 k-points, spin-polarised): 24 to 26 s each on 4 vCPUs (Intel Xeon).", "Together these used 34 vCPU-minutes."]}}